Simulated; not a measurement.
{"formula": "Ca2Pt2Sn3", "space_group": "C2/m", "property": "Bader charges", "method": {"name": "r²SCAN, with Bader's analysis of the density", "program": "our DFT code", "known_error": "In our tests on over 100 crystals, our DFT code's and VASP's mean charges of an element differed by 0.01 e in the median, and by about 0.3 e at most, in perchlorates, where our DFT code's match a calculation with all the electrons."}, "notes": ["Sites are numbered by element in the order of the structure's list, and are given only where an element's atoms differ by 0.05 e or more.", "A Bader charge is not an oxidation state: in a salt it's usually smaller, and in an alloy it also counts how the atoms share the space.", "Our own script averages the atoms' charges, and gives any maximum of the density on a bond between two like atoms of a non-metal or metalloid to those atoms.", "Electrons between the atoms, as in an electride, count as an atom's unless the density has a maximum there.", "The values leave out spin–orbit coupling."], "values": {"mean_charges_e": {"Ca": 1.4, "Pt": -1.5, "Sn": 0.07}, "charges_of_unlike_sites_e": {"Sn1": -0.08, "Sn2": 0.14}, "mean_basin_volumes_Å3": {"Ca": 14.4, "Pt": 28.2, "Sn": 25.3}}, "structure": {"cell": {"a": 10.935, "b": 4.305, "c": 7.539, "beta": 114.59}, "sites": [["Ca", "4i", 0.3492, 0, 0.202], ["Pt", "4i", 0.3579, 0, 0.7708], ["Sn", "2a", 0, 0, 0], ["Sn", "4i", 0.1229, 0, 0.45]], "relaxed_in": "r²SCAN", "starting_structure": "a calculated one from the Alexandria database"}, "ground_state": {"method": "r²SCAN", "program": "our DFT code", "energy_above_hull_meV_per_atom": 104, "magnetic_order": "none"}, "run_times": {"this_property": ["Our DFT code, r²SCAN single point with Bader charges (7 atoms, 525 k-points): 37 s on 4 vCPUs (Intel Xeon)."]}}